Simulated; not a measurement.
{"property": "binding of a point defect to a dislocation", "host": "InP", "host_structure": "zinc-blende", "dislocation": "90° Shockley partial", "burgers_vector": "1/6⟨112⟩, 2.41 Å long", "line": "⟨110⟩", "glide_plane": "{111}", "core": "P core", "form": "glide set, with the double-period reconstruction", "defect": "C in place of P", "series": ["Substitutes for P, and its vacancy, at the 90° Shockley partial (P core; double period) in InP, by defect", "C in place of P at the dislocations of InP, by dislocation"], "definition": "The defect's energy in the perfect crystal less that at its best place found at the core, each over the same cell without it, so that a positive value means attraction. The defect is defined by the atoms added and removed, and may take any shape. The main value has the Fermi level at the middle of each method's own gap, and on each side the charge that HSE06 makes stable there, among those found. The cores' own bands keep their filling.", "cell": "A periodic cell of 576 atoms, 16.7 Å long along the line, has two straight dislocations of opposite sign, joined by a ribbon of intrinsic stacking fault. Each lies 20 Å from the nearest other, and the cell was strained to cancel its mean stress, except along the line. The two cores are chemically unlike, and can carry opposite charges, which shifts each one's electrostatic potential. One dislocation takes the defect.", "method": "Plane-wave PAW DFT in our DFT code, at 0 K, with no vibrations or spin–orbit coupling. Every run has a cutoff of 330 eV (the middle of its fade, and below the program's default for many elements) and Gaussian smearing of 0.01 eV. r²SCAN relaxed the structures, at its own lattice. The values in HSE06 and a dielectric-dependent r²SCAN hybrid (10.3% exact exchange, which is 1/ε∞ in r²SCAN) are single points on those. Each supercell's energy follows our DFT code's search for lower electronic states, magnetic ones included. The reference is a perfect supercell of 576 atoms with the same length along the line. Forces are under 0.02 eV/Å, at the k-point (¼, ¼, ¼). Charged cells have Kumagai and Oba's correction, with r²SCAN's static permittivity (a mean of 12.7), and the two cells are aligned by the potential at the atoms farthest from the cores. A charge counts only where our own test finds its carriers bound to the defect, and not spread through the cell or along a core. A carrier that only a hybrid's own relaxation would trap is missed.", "search": "At the core the learned potential PET-MAD made 66 relaxations, from unlike sites and from random leaps. At each charge of the main search another learned potential relaxed 46 starts. DFT relaxed 15 structures: the lowest of those and some sites picked for their strain or bonding, and at other charges its own lowest and some with a bond opened. The perfect crystal was searched likewise, with 3 in DFT.", "known_errors": "This kind of calculation missed its small check against measurements. In Si, r²SCAN binds neutral O 44% and neutral B 90% more strongly than measured, and neutral Au 53% more weakly, though measurements average over sites. A weaker check of sites, mostly against images of nitride alloys, passed with 9 of 10: in eight cases in GaN, AlN and diamond (four from one experiment) r²SCAN puts the solute on the observed side of the core, as its size alone would, and in GaN it picks the dislocation that gathers more Al, but not the one that gathers more Mg. Binding energies in other hosts, and the charge levels, are unchecked. In 15 repeats, a cell with 1.8 times the atoms changed r²SCAN's binding by 0.025 eV (3%) on average, and by up to 0.08 eV (20%) for a charged dopant in GaAs. In 5, a longer line changed it by 0.016 eV (1%) on average. In 29 random cases, two searches from different seeds, one twice as wide and neither with exchanges of atoms, gave main values within 0.05 eV in 25. For a vacancy and an interstitial in SiC they differed by 0.6 and 0.7 eV (19 and 66%). In 6 cases the energy at some charge differed by over 0.1 eV, so the other charges and the levels are less sure. On 67 bindings in 14 semiconductors, r²SCAN in VASP differed by 0.024 eV (2%) on average, and at most by 0.18 eV (43%), for Cu in InP. That leaves out five in which VASP ended in another spin state, and those in which it gave no value. In 58 tests of r²SCAN, PBEsol and RPBE on small cells, these settings gave forces within 0.5% of those at 600 eV with the default cores.", "doubts": ["A charged defect's binding here includes the electrostatic potential of a charged line, which depends on the distance to the other core, and in a real crystal on its screening."], "charge": {"at_the_core": -1, "in_the_perfect_crystal": -1}, "binding_energy_eV": {"r²SCAN": 0.58, "HSE06": 0.63, "dielectric-dependent r²SCAN hybrid": 0.62}, "agreement": "All find attraction. They span 0.05 eV, or 8% of their mean size.", "by_charge": {"+1": {"r²SCAN at the core": "changes the other dislocation's bonds, probably by passing carriers to it", "r²SCAN in the perfect crystal": "leaves holes in a band"}, "0": {"r²SCAN at the core": "leaves holes in a band", "r²SCAN in the perfect crystal": "leaves holes in a band"}, "−1": {"r²SCAN at the core": "4 In at 2.17–2.19 Å, 0.0 μB", "r²SCAN in the perfect crystal": "4 In at 2.22 Å, 0.0 μB", "binding_eV": {"r²SCAN": 0.58, "HSE06": 0.63}}, "−2": {"r²SCAN at the core": "4 In at 2.17–2.19 Å, 1.0 μB, but not stable while the clean core is neutral, so the core itself may hold these carriers", "r²SCAN in the perfect crystal": "not calculated"}}, "charge_levels": {"about": "Transitions between the charges that count, in eV above the perfect crystal's valence edge, so with no shallow, hydrogen-like ones. HSE06 has only the charges that r²SCAN makes stable, or nearly so, in or near its gap, at the core or in the crystal. The core's are given only within the window in which the clean core stays neutral, as judged by the clean array's bands and by opening a bond to trap two carriers. Here it's narrowed by a deeper trap, which separate runs found by relaxing a guest's charged form without the guest.", "r²SCAN": {"crystal's_gap": 1.03, "in_the_perfect_crystal": "none found", "window": [0.49, 0.97], "at_the_core": "none found", "binding_eV_with_the_Fermi_level_at_the_window's_ends": [0.58, 0.58]}, "HSE06": {"crystal's_gap": 1.36, "in_the_perfect_crystal": "none found", "window": [0.55, 1.23], "at_the_core": "none found", "binding_eV_with_the_Fermi_level_at_the_window's_ends": [0.63, 0.63]}}, "by_place": {"about": "r²SCAN's binding at each unlike place that it relaxed, with the charge −1 there and in the perfect crystal.", "columns": ["x from the core's middle (Å)", "y", "the clean site's volume (% over the crystal's)", "nearest atoms", "binding (eV)"], "rows": [[-2.3, -3.5, -5.9, "4 In at 2.17–2.19 Å", 0.58], [1.2, -3.5, -5.2, "4 In at 2.18–2.21 Å", 0.52], [-2.8, -0.2, -2.3, "1 P + 3 In at 1.85–2.32 Å", 0.46], [1.0, -0.2, -5.8, "1 P + 3 In at 1.88–2.32 Å", 0.35], [-9.6, 10.3, 0.1, "4 In at 2.22 Å", 0.02, "between the dislocations"], [0.3, 3.4, 5.4, "4 In at 2.24–2.28 Å", 0.0]]}, "structures_in_r²SCAN": {"about": "Of the main states. Atoms are given in Å from the guest, with z along the line, and at the core y normal to {111}. The crystal's nearest neighbours are 2.56 Å apart. A Löwdin charge depends on its basis, and suits only a comparison of the two places.", "clean_core": {"period_ang": 8.35, "in_8.35_ang_of_line": {"rings_of_3_4_5_or_7_atoms": {"5": 4, "7": 8}, "atoms_without_their_four_usual_neighbours": {"P bonded to 3 In and 1 P": 4}}, "shortest_and_longest_bonds_ang": {"In–P": [2.49, 2.71], "P–P": [2.24, 2.24]}, "least_and_greatest_bond_angle_deg": [92, 133]}, "at_the_core": {"ang_from_the_core's_middle": 4.2, "side": "the extra half-plane's (compressed)", "clean_site's_Voronoi_volume_percent_over_the_crystal's": -5.9, "clean_site's_neighbours": {"In": 4}, "electron's_potential_energy_at_the_clean_site_over_the_far_atoms'_eV": 0.02, "nearest_atoms": "4 In at 2.17–2.19 Å", "ang_off_its_site": 0.06, "host_atoms_that_moved_over_0.3_bonds": 0, "Lowdin_charge_e": -0.86, "moment_added_to_the_cell_muB": 0.0, "charge_correction_eV": 0.05, "atoms": ["C 0.00 0.00 0.00", "In 2.02 0.76 0.25", "In -0.99 0.77 1.79", "In -0.01 -2.19 -0.02", "In -0.89 0.83 -1.82", "P -0.51 3.34 1.73", "P 1.57 3.34 0.92", "P 3.46 0.02 -1.78", "P -3.36 0.16 -2.10", "P -3.43 0.13 2.03", "P 1.14 -3.24 2.04", "P -2.35 -3.24 -0.03", "P 1.13 -3.27 -2.06", "P 0.08 0.18 4.09", "P -0.59 3.44 -2.17", "P 0.08 0.17 -4.11", "P 3.47 0.05 2.22"]}, "in_the_perfect_crystal": {"nearest_atoms": "4 In at 2.22 Å", "ang_off_its_site": 0.0, "host_atoms_that_moved_over_0.3_bonds": 0, "Lowdin_charge_e": -0.84, "moment_added_to_the_cell_muB": 0.0, "charge_correction_eV": 0.05, "atoms": ["C 0.00 0.00 0.00", "In 2.09 0.74 0.00", "In 0.00 -2.22 0.00", "In -1.04 0.74 -1.82", "In -1.05 0.74 1.82", "P 1.18 -3.35 2.04", "P -2.35 -3.35 0.00", "P -3.54 0.01 -2.06", "P 1.18 -3.35 -2.04", "P -3.54 0.01 2.06", "P 3.55 0.01 2.04", "P 2.38 3.33 0.00", "P -1.19 3.33 2.06", "P 3.55 0.01 -2.04", "P -1.19 3.33 -2.06", "P -0.02 0.01 4.10", "P -0.02 0.01 -4.11"]}}, "run_times": ["r²SCAN relaxation of the host alone in the dipole's cell, with a search for lower electronic states, in our DFT code (576 atoms): 53 s on one H100.", "a search of a defect's sites and shapes, with the learned potential PET-MAD, 2 runs (576 atoms): 222 to 322 s each on 16 vCPUs (AMD EPYC).", "r²SCAN relaxation of the defect in the dipole's cell, with a search for lower electronic states, in our DFT code, 15 runs (576 atoms): 49 to 569 s each on one H100.", "relaxations with a learned potential, and not DFT, 7 runs (576 atoms): 2 to 12 s each on one shared H100.", "HSE06 single point of the defect in the dipole's cell, with a search for lower electronic states, in our DFT code, 2 runs (576 atoms): 128 to 136 s each on one H100.", "HSE06 single point of the host alone in the dipole's cell, with a search for lower electronic states, in our DFT code (576 atoms): 114 s on one H100.", "r²SCAN relaxation of carriers that the clean core traps, in the dipole's cell, with a search for lower electronic states, in our DFT code (576 atoms): 789 s on one H100.", "r²SCAN relaxation of carriers that the clean core traps, in the dipole's cell, with a search for lower electronic states, in our DFT code (576 atoms): 63 s on one H200.", "HSE06 single point of carriers that the clean core traps, in the dipole's cell, with a search for lower electronic states, in our DFT code (576 atoms): 121 s on one H100.", "dielectric-dependent r²SCAN hybrid single point of the defect in the dipole's cell, with a search for lower electronic states, in our DFT code (576 atoms): 155 s on one H100.", "dielectric-dependent r²SCAN hybrid single point of the host alone in the dipole's cell, with a search for lower electronic states, in our DFT code (576 atoms): 139 s on one H200.", "r²SCAN relaxation of the host alone in the perfect supercell, with a search for lower electronic states, in our DFT code (576 atoms): 46 s on one H100.", "r²SCAN relaxation of the defect in the perfect supercell, with a search for lower electronic states, in our DFT code, 3 runs (576 atoms): 51 to 104 s each on one H100.", "HSE06 single point of the defect in the perfect supercell, with a search for lower electronic states, in our DFT code (576 atoms): 135 s on one H100.", "HSE06 single point of the host alone in the perfect supercell, with a search for lower electronic states, in our DFT code (576 atoms): 111 s on one H200.", "dielectric-dependent r²SCAN hybrid single point of the defect in the perfect supercell, with a search for lower electronic states, in our DFT code (576 atoms): 164 s on one H100.", "dielectric-dependent r²SCAN hybrid single point of the host alone in the perfect supercell, with a search for lower electronic states, in our DFT code (576 atoms): 148 s on one H200."]}